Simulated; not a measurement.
{"formula": "La2Au4Ga3Al", "space_group": "P-4m2", "property": "vacancy", "of": {"defect": "Ga vacancy", "site": ["Ga", "2g", 0, 0.5, 0.8681], "charge": 0}, "method": {"name": "r²SCAN supercell, relaxed in a fixed cell", "program": "dft", "known_error": "In 25 pure metals the vacancy's energy was 0.3 eV from the measured one on average and up to 1.1 eV off; no alloy or metallic compound was checked, and of magnetic compounds only two oxides, whose O vacancies were 0.3 and 0.9 eV too high."}, "notes": ["It is in a supercell of 50 atoms that repeats every 9.9 Å.", "Its cell was run without spin, so no moment was looked for.", "In the compound the chemical potential of Ga is at most its element's, and wherever it is lower, the vacancy costs less by as much.", "An element's sites are numbered in the order in which the structure lists them.", "The values leave out spin–orbit coupling."], "values": {"formation_energy_with_its_atom_put_in_its_element_eV": 1.63, "the_same_with_no_atom_moved_eV": 1.8, "element_as": "α-Ga (space group Cmce)", "change_of_net_moment_muB": null}, "structure": {"cell": {"a": 4.445, "c": 10.531}, "sites": [["La", "2g", 0, 0.5, 0.2476], ["Au", "1a", 0, 0, 0], ["Au", "1b", 0.5, 0.5, 0], ["Au", "2g", 0, 0.5, 0.6274], ["Ga", "1c", 0.5, 0.5, 0.5], ["Ga", "2g", 0, 0.5, 0.8681], ["Al", "1d", 0, 0, 0.5]], "relaxed_in": "r²SCAN", "starting_structure": "a calculated one from the Alexandria database"}, "ground_state": {"method": "r²SCAN", "program": "dft", "energy_above_hull_meV_per_atom": 3, "magnetic_order": "none"}, "notes_on_the_results": {"notes": ["Of the sites that DFT relaxed, the cheapest is Ga2.", "Relaxing moves the nearest atoms: 5 Au by up to 0.17 Å inwards.", "A learned potential (PET-OMat) gave DFT its first guesses, and found no other low minimum by pushing the atoms around this vacancy. Also relaxed: Ga1, 0.16 eV higher (its largest move is Au's 0.08 Å)."]}, "run_times": {"this_property": ["The learned potential PET-OMat, relaxations of a supercell with a vacancy (49 atoms, 2 defect positions): 32 s on 16 vCPUs (Intel Xeon).", "r²SCAN relaxation in a fixed cell, 3 runs (18 k-points, 4 steps): from 35 s (49 atoms) to 57 s (50 atoms) on 16 vCPUs (AMD EPYC), summing to 2.4 min.", "r²SCAN single point, 5 runs: from 27 s (49 atoms, 18 k-points) to 3.5 min (49 atoms, 144 k-points) on 16 vCPUs (AMD EPYC), summing to 8.8 min.", "r²SCAN single point (10 atoms, 90 k-points): 29 s on 4 vCPUs (AMD EPYC).", "Together these used 3.2 vCPU-hours.", "Its runs, timed or not, include those on the perfect crystal, but not any shared ones behind its element's energy."]}}